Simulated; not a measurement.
{"formula": "Li2MoO4", "space_group": "R-3", "property": "the electronic and static permittivities, Born charges and optical vibrations at Γ", "method": {"name": "the dielectric response, starting from the crystal as relaxed in LDA", "program": "our DFT code", "run_in": "LDA", "as_run": ["Our DFT code calculated the response to a field and the vibrations at Γ by perturbation theory in LDA, for the relaxed crystal."], "by_quantity": ["birefringence: LDA, of the electrons alone, at long wavelengths; in size", "refractive index: LDA, of the electrons alone, at long wavelengths"], "in_general": "Perturbation theory gives the electronic permittivity and, except in most magnets, the Born charges. Where it can't take the ground state's functional, another stands in. Harmonic vibrations give the ions' part. Against measurements, r²SCAN's electronic permittivity was typically 5% off (HSE06's 2%), at worst 31% high or 66% low, and the top frequency 3%. Across 120 crystals, r²SCAN's static permittivity was typically 4% off below 20, and 21% above. Our DFT code gives the electrons' response and force constants. A repeat uses VASP. Our own scripts take slopes where runs give only forces or Berry phases, impose symmetry and sum rules, find the modes, and apply Gonze and Lee's formulas."}, "notes": ["Our DFT code calculated the response to a field and the vibrations at Γ by perturbation theory in LDA, for the relaxed crystal."], "values": {"electronic_permittivity": 3.03, "static_permittivity": 5.5, "refractive_index": 1.74, "birefringence": 0.001, "lowest_optical_vibration_at_Γ_in_cm⁻¹": 47, "highest_vibration_at_Γ_without_the_longitudinal_shift_in_cm⁻¹": 933, "highest_vibration_at_Γ_with_the_longitudinal_shift_in_cm⁻¹": 945}, "structure": {"cell": {"a": 14.028, "c": 9.359}, "sites": [["Li", "18f", 0.0214, 0.2121, 0.4133], ["Li", "18f", 0.0265, 0.2163, 0.0846], ["Mo", "18f", 0.023, 0.2175, 0.7491], ["O", "18f", 0.0002, 0.3297, 0.7471], ["O", "18f", 0.0915, 0.2164, 0.592], ["O", "18f", 0.0954, 0.2196, 0.9049], ["O", "18f", 0.0977, 0.205, 0.2493]], "relaxed_in": "LDA", "starting_structure": "a measured one from the Crystallography Open Database"}, "notes_on_the_results": {"notes": ["Electronic permittivity ε∞, with the ions held: 3.03 in the plane of a and b and 3.03 along c, with a mean of 3.03. Well below the gap and above the vibrations, the mean gives a refractive index of 1.740, and the birefringence is 0.001, with the lower index for a field along c.", "Born charges in e, as means over directions, with their range over an element's sites: Li +1.15 to +1.16, Mo +3.65, O −1.51 to −1.45.", "Static permittivity, with the ions free and the cell held: 5.43 in the plane of a and b and 5.54 along c, with a mean of 5.47. Of the 2.44 that the ions add to the mean, 0.41 comes from the vibration at 843 cm⁻¹ (kinetic energy 81% O and 19% Mo), 0.27 from that at 443 cm⁻¹ (78% Li and 21% O) and 0.23 from that at 469 cm⁻¹ (71% Li and 28% O). The lowest vibration that adds 0.1 or more is at 303 cm⁻¹ (63% O, 24% Li and 13% Mo), and adds 0.12. The polar vibrations' mean frequency, weighted by what each adds and taken over inverse squares, is 350 cm⁻¹. That leaves out those under 130 cm⁻¹, which together add only 0.05.", "Optical vibrations at Γ, without the longitudinal shift, run from 47 to 933 cm⁻¹, and number 123. The lowest one's kinetic energy is 49% Mo and 46% O, and the highest one's 96% O. With the field that a long polar wave brings, the highest frequency in any direction is 945 cm⁻¹, and that vibration's kinetic energy is 82% O and 16% Mo."]}, "run_times": {"this_calculation": ["Our DFT code, LDA DFPT Γ-point phonons, permittivity and Born charges with their ground state (42 atoms, 3×3×3 k-mesh, 3×3×3 k-mesh for the density and further k-points of its own for the field's response): 1.9 min on 16 vCPUs (Intel Xeon)."]}}